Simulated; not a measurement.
{"title": "H* + H* → H₂(g), with one atom from each of two neighbouring top atoms that aren't dimerised (SiH–H and SiH–H) on H-covered Si(001)-2×1, strained by +1.5% in its plane", "sort": "recombinative desorption", "process": "epitaxy on Si from the vapour, or its doping, pretreatment or contamination", "equation": "H* + H* → H₂(g)", "surface": "H-covered Si(001)-2×1, strained by +1.5% in its plane: rows of dimers, of which one in eight is opened into two units like those of the dihydride. Each dangling bond bears H. The site is two neighbouring top atoms that aren't dimerised (Si and Si), which each bear H. Each also has an outer H. In this step one atom leaves each of the two, so that they can dimerise. Both can instead leave one of them, which for H₂ on Si has a far lower barrier, so this needn't be the face's own. In the equation, * marks a group on the surface.", "series": [{"series": "recombinative desorption, as the strain changes (reaction: H* + H* → H₂(g); crystal: Si; face: (001)-2×1; cover of the other sites: H; with one atom from each of two neighbouring top atoms that aren't dimerised (SiH–H and SiH–H))", "what_changes": "the strain", "here": "strained by +1.5% in its plane"}, {"series": "recombinative desorption, as the site changes (reaction: H* + H* → H₂(g); crystal: Si; face: (001)-2×1; cover of the other sites: H; strain: strained by +1.5% in its plane)", "what_changes": "the site", "here": "with one atom from each of two neighbouring top atoms that aren't dimerised (SiH–H and SiH–H)"}, {"series": "recombinative desorption, as the reaction changes (crystal: Si; face: (001)-2×1; cover of the other sites: H; site: two neighbouring top atoms that aren't dimerised; strain: strained by +1.5% in its plane)", "what_changes": "the reaction", "here": "H* + H* → H₂(g), with one atom from each of two neighbouring top atoms that aren't dimerised (SiH–H and SiH–H)"}, {"series": "recombinative desorption, as the crystal changes (reaction: H* + H* → H₂(g); face: (001)-2×1; cover of the other sites: H; site: two neighbouring top atoms that aren't dimerised; strain: strained by +1.5% in its plane)", "what_changes": "the crystal", "here": "Si, with one atom from each of two neighbouring top atoms that aren't dimerised (SiH–H and SiH–H)"}], "method": {"slab": "The slab has 7 atomic layers, and was built, before its strain, at the bulk's r²SCAN+rVV10 lattice constants. Its lowest two layers are held, as is the underside's ending of H. The top's reconstruction and cover were chosen, and weren't tested against others. For this record DFT relaxed all but the 64 held atoms of the slab's 162 (Si₁₁₂H₅₀), in a periodic cell of 15.61 by 15.61 Å at 90° (2.44 nm²) that is 25 Å high.", "dft": "Plane-wave PAW DFT in our DFT code, with a cutoff of 510 eV (around which the plane waves fade out), the single k-point (0.25, 0.25), Gaussian smearing of 0.02 eV and a dipole correction. Each gas is one molecule in a box, at the same cutoff. Structures were converged on r²SCAN+rVV10's own forces, to 0.03 eV/Å unless a doubt says otherwise, by our optimiser, in which a learned potential only chooses the next point. Each energy is then a single point with a search for lower electronic states, magnetic ones included. The values in HSE06-D3(BJ), rev-vdW-DF2, RPBE and ωB97M-V are such single points on r²SCAN+rVV10's structures, and not those methods' own minima or saddles. RPBE has no dispersion term, so can put a state that dispersion binds, as it does a large adsorbed molecule, far too high.", "search": "Paths were searched with the potential PET-MAD (PET-MAD-S 1.6, learned from r²SCAN without spin), with D3(BJ) added. From 1 choice of reacting atoms it relaxed 95 poses with the bonds half made, tried to climb from 2 of them to saddles, and drove the bonds from 10 other starts, and found 10 paths, repeats included. 3 of the lowest paths were then tried in DFT. The record gives one that runs downhill from the gas if there is one, and otherwise the lowest, preferring those without side reactions. Each saddle has a negative curvature in DFT, and was followed down on both sides. A lower path, or another reaction altogether, may exist.", "clusters": "A value “on a cluster” is the slab's in ωB97M-V, plus the named method's less ωB97M-V's on H16Si9, which is cut from each structure around the reacting atoms, with H on its 12 cut bonds. A gas is its own cluster. Those runs are our DFT code's, all-electron and scalar-relativistic, with the functionals in x2c-TZVPPall with added diffuse functions, and with no counterpoise correction. CCSD(T) is on restricted Hartree–Fock orbitals, with a frozen core and frozen natural orbitals, in x2c-TZVPPall, and MP2 adds the step to x2c-QZVPPall with diffuse functions, without extrapolating. Whatever the cluster leaves out, such as most of a molecule's binding by dispersion, stays the hybrid's. As a test of the cut, the change from r²SCAN+rVV10 to ωB97M-V in the reaction energy differs by 0.02 eV between cluster and slab, or 11% of that value.", "zero_point_terms": "They are harmonic, from the vibrations of 10 atoms at and around the reacting bonds, with all the others held. Each is for r²SCAN+rVV10's own states, and needn't suit a method whose value is between others."}, "known_errors": ["This sort of step missed our check against measurements. Against 6 measured barriers to the desorption of H₂ from Si, Ge and diamond, and of HCl and HBr from Ge, with zero-point terms added and the lowest of our mechanisms for each, r²SCAN+rVV10 was off by 0.33 eV on average (15% of their mean size), and too high in 4. On the same structures the error was 0.34 eV (15%) in HSE06-D3(BJ), 0.43 eV (19%) in rev-vdW-DF2, 0.49 eV (21%) in RPBE. Of 8 differences over 0.3 eV between those cases, r²SCAN+rVV10 had the right sign in 8, and was off by 0.63 eV (39%) on average. Most of the references rest on desorption peaks with an assumed prefactor, and are uncertain by about 15%. The largest misses, on diamond, are each for one mechanism. ", "In 94 random steps of this kind, a second search with two to four times the tries found a path more than 0.1 eV lower, or one with no barrier, in 6, where barriers averaged 1.0 eV. Six slower ones hadn't ended, and neither search can find a mechanism that wasn't among its routes.", "On our structures, mostly of non-metals, VASP's single points repeated 133 of r²SCAN+rVV10's barriers to 0.008 eV on average (1% of their mean size), and 159 reaction energies to 0.012 eV (1%). A finer k-mesh moved such values by under 0.01 eV on average (under 1%), and by 0.17 eV at most.", "Energies are electronic ones, extrapolated to no smearing, with no zero-point, thermal or entropy terms and no spin–orbit coupling. They hold for this slab and coverage, and the slab's size wasn't varied for this case."], "reacting_bonds": {"site_and_mechanism": "the two groups join and leave", "bonds_to_form": ["H161–H162"], "bonds_to_break": ["Si11–H161", "Si12–H162"], "pairs_that_the_search_drew_together": ["Si11–Si12"]}, "outcome": "One saddle was found on the path.", "values": [{"quantity": "barrier", "definition": "The energy of the saddle less that of the surface before the step.", "eV": {"r²SCAN+rVV10": 2.7, "CCSD(T) on a cluster": null, "HSE06-D3(BJ)": 2.69, "rev-vdW-DF2": 2.64, "RPBE": 2.6, "ωB97M-V": 3.13}, "agreement": "The slab's 4 methods with dispersion span 0.49 eV, or 18% of r²SCAN+rVV10's value.", "zero_point_term_to_add_eV": {"r²SCAN+rVV10": -0.16}}, {"quantity": "reverse barrier", "definition": "The energy of the saddle less that of the path's end.", "eV": {"r²SCAN+rVV10": 2.48, "CCSD(T) on a cluster": null, "HSE06-D3(BJ)": 2.47, "rev-vdW-DF2": 2.47, "RPBE": 2.65, "ωB97M-V": 2.79}, "agreement": "The slab's 4 methods with dispersion span 0.32 eV, or 13% of r²SCAN+rVV10's value.", "zero_point_term_to_add_eV": {"r²SCAN+rVV10": -0.05}}, {"quantity": "reaction energy", "definition": "The energy of the products apart less that of the surface before the step. It's negative where the step releases energy. The surface after was relaxed from this path's end, and may not be in its lowest form.", "eV": {"r²SCAN+rVV10": 0.24, "CCSD(T) on a cluster": 0.3, "HSE06-D3(BJ)": 0.25, "rev-vdW-DF2": 0.19, "RPBE": -0.05, "ωB97M-V": 0.36}, "agreement": "The slab's 4 methods with dispersion agree on the sign, and span 0.17 eV, or 71% of r²SCAN+rVV10's value. RPBE, without dispersion, has the opposite sign to r²SCAN+rVV10.", "zero_point_term_to_add_eV": {"r²SCAN+rVV10": -0.14}}, {"quantity": "reaction energy before anything leaves", "definition": "The energy of the path's end less that of the surface before the step.", "eV": {"r²SCAN+rVV10": 0.22, "CCSD(T) on a cluster": 0.28, "HSE06-D3(BJ)": 0.22, "rev-vdW-DF2": 0.17, "RPBE": -0.05, "ωB97M-V": 0.34}, "agreement": "The slab's 4 methods with dispersion agree on the sign, and span 0.17 eV, or 77% of r²SCAN+rVV10's value. RPBE, without dispersion, has the opposite sign to r²SCAN+rVV10.", "zero_point_term_to_add_eV": {"r²SCAN+rVV10": -0.11}}, {"quantity": "desorption energy of what leaves", "definition": "The energy of the products apart less that of the path's end. It includes the surface's relaxation afterwards, and no barrier to it was searched for.", "eV": {"r²SCAN+rVV10": 0.01, "CCSD(T) on a cluster": 0.02, "HSE06-D3(BJ)": 0.03, "rev-vdW-DF2": 0.03, "RPBE": 0.01, "ωB97M-V": 0.02}, "agreement": "The slab's 4 methods with dispersion agree on the sign, and span 0.02 eV.", "zero_point_term_to_add_eV": {"r²SCAN+rVV10": -0.04}}], "rate_constants": {"about": "log₁₀ of rates in s⁻¹ over one saddle at one site, by harmonic transition-state theory. Each takes its method's energies, and r²SCAN+rVV10's quantum vibrations of the atoms that the zero-point terms cover, with those under 50 cm⁻¹ raised to that. The spread is that of the methods with dispersion. It isn't the whole error, since tunnelling, other paths, anharmonic motion and the other atoms' entropy are left out. None is given where a barrier is too low for the theory, or from a molecule that the method binds by under 3kT. They haven't been checked against measurements, and aren't rates of growth or etching.", "tables": [{"of": "From the surface before the step over the saddle.", "rates": [{"celsius": 400, "log10_per_second": {"r²SCAN+rVV10": -4.5, "HSE06-D3(BJ)": -4.4, "rev-vdW-DF2": -4.0, "RPBE": -3.7, "ωB97M-V": -7.6}, "spread_in_decades": 3.6}, {"celsius": 600, "log10_per_second": {"r²SCAN+rVV10": 0.1, "HSE06-D3(BJ)": 0.2, "rev-vdW-DF2": 0.5, "RPBE": 0.7, "ωB97M-V": -2.3}, "spread_in_decades": 2.8}, {"celsius": 800, "log10_per_second": {"r²SCAN+rVV10": 3.0, "HSE06-D3(BJ)": 3.1, "rev-vdW-DF2": 3.3, "RPBE": 3.5, "ωB97M-V": 1.0}, "spread_in_decades": 2.3}, {"celsius": 1000, "log10_per_second": {"r²SCAN+rVV10": 5.0, "HSE06-D3(BJ)": 5.1, "rev-vdW-DF2": 5.3, "RPBE": 5.4, "ωB97M-V": 3.3}, "spread_in_decades": 2.0}]}]}, "notes": ["CCSD(T) on a cluster gave no energy for the saddle. A closed shell or a doublet on the cluster can't stand for the slab's spin."], "states": {"about": "All of these are r²SCAN+rVV10's, unless a key names another method. An atom's number is its place in the cell, and a bonded neighbour is any atom within about 1.3 times the sum of the covalent radii, which at a saddle can be a mere contact. Energies count from the surface before the step, with any arriving gas far away. An imaginary wavenumber is from DFT's curvature along a direction that the optimiser's model gave, so its size is a lower limit. Stiff vibrations are the harmonic ones above 1300 cm⁻¹, of the atoms around the reacting bonds alone. Bader's charges are left out where their basins were doubtful, and on a slab with covalent bonds between like atoms, where their signs can mislead. Löwdin's are on another scale, and are too positive by the electrons that their orbitals miss, as their mean shows. Atoms' moments are Hirshfeld's. A slab's gap and edges are those of the whole thin slab at its k-points, surface states and underside included, so they aren't the material's own. Those points omit Γ, so they can overstate even the slab's gap, and serve only to compare states. Where a molecule has no bound empty level, its LUMO is a state of its box. The dipole is the whole cell's, and is positive where its positive end is on top.", "in_order": [{"state": "the surface before the step", "is": "a minimum", "energy_eV": 0.0, "lengths_Å": {"H161–H162": 2.24, "Si11–H161": 1.49, "Si12–H162": 1.49, "Si11–Si12": 4.14}, "stiff_vibrations_per_cm": [2157, 2158, 2191, 2208], "bonded_neighbours_Å": {"Si11": "H161 1.49, H145 1.49, Si27 2.36, Si23 2.36", "Si12": "H162 1.49, H146 1.49, Si24 2.36, Si28 2.36", "H161": "Si11 1.49", "H162": "Si12 1.49"}, "loewdin_charges_e": {"Si11": 0.27, "Si12": 0.27, "H161": -0.06, "H162": -0.06, "mean of all atoms": 0.04}, "gap_eV": {"r²SCAN+rVV10": 1.83, "HSE06-D3(BJ)": 2.29}, "band_edges_from_the_vacuum_eV": {"r²SCAN+rVV10": {"highest_filled": -5.42, "lowest_empty": -3.59}, "HSE06-D3(BJ)": {"highest_filled": -5.67, "lowest_empty": -3.38}}, "dipole_e_Å": 0.18}, {"state": "the path's start", "is": "a minimum", "energy_eV": 0.0, "lengths_Å": {"H161–H162": 2.22, "Si11–H161": 1.49, "Si12–H162": 1.49, "Si11–Si12": 4.14}}, {"state": "the saddle", "is": "a saddle", "energy_eV": 2.7, "lengths_Å": {"H161–H162": 0.77, "Si11–H161": 2.51, "Si12–H162": 2.47, "Si11–Si12": 4.25}, "angles_deg": {"Si11–H161–H162": 132, "Si12–H162–H161": 136}, "imaginary_wavenumber_per_cm": 446, "stiff_vibrations_per_cm": [2123, 2123, 3726], "bonded_neighbours_Å": {"Si11": "H145 1.50, Si23 2.34, Si27 2.34", "Si12": "H146 1.50, Si24 2.34, Si28 2.34", "H161": "H162 0.77", "H162": "H161 0.77"}, "loewdin_charges_e": {"Si11": 0.13, "Si12": 0.13, "H161": 0.02, "H162": 0.02, "mean of all atoms": 0.04}, "moments_muB": {"cell": 0.0, "Si11": 0.55, "Si12": -0.54}, "gap_eV": {"r²SCAN+rVV10": 1.36, "HSE06-D3(BJ)": 1.69}, "dipole_e_Å": 0.18}, {"state": "the path's end", "is": "a minimum", "energy_eV": 0.22, "lengths_Å": {"H161–H162": 0.74, "Si11–H161": 4.29, "Si12–H162": 4.26, "Si11–Si12": 2.42}, "stiff_vibrations_per_cm": [2155, 2161, 4419], "bonded_neighbours_Å": {"Si11": "H145 1.49, Si23 2.37, Si27 2.37, Si12 2.42", "Si12": "H146 1.49, Si24 2.37, Si28 2.37, Si11 2.42", "H161": "H162 0.74", "H162": "H161 0.74"}, "loewdin_charges_e": {"Si11": 0.15, "Si12": 0.15, "H161": 0.04, "H162": 0.04, "mean of all atoms": 0.04}, "gap_eV": {"r²SCAN+rVV10": 1.82, "HSE06-D3(BJ)": 2.27}, "dipole_e_Å": 0.18}, {"state": "the surface after the step", "is": "a minimum", "lengths_Å": {"Si11–Si12": 2.42}, "stiff_vibrations_per_cm": [2152, 2159], "bonded_neighbours_Å": {"Si11": "H145 1.49, Si27 2.37, Si23 2.37, Si12 2.42", "Si12": "H146 1.49, Si24 2.37, Si28 2.37, Si11 2.42"}, "loewdin_charges_e": {"Si11": 0.15, "Si12": 0.15, "mean of all atoms": 0.04}, "gap_eV": {"r²SCAN+rVV10": 1.82, "HSE06-D3(BJ)": 2.27}, "band_edges_from_the_vacuum_eV": {"r²SCAN+rVV10": {"highest_filled": -5.42, "lowest_empty": -3.6}, "HSE06-D3(BJ)": {"highest_filled": -5.66, "lowest_empty": -3.39}}, "dipole_e_Å": 0.18}, {"state": "the leaving gas", "is": "a molecule of H₂", "lengths_Å": {"H161–H162": 0.74}, "stiff_vibrations_per_cm": [4429], "bonded_neighbours_Å": {"H161": "H162 0.74", "H162": "H161 0.74"}, "loewdin_charges_e": {"H161": 0.04, "H162": 0.04, "mean of all atoms": 0.04}, "homo_lumo_gap_eV": {"r²SCAN+rVV10": 10.91, "HSE06-D3(BJ)": 11.49}}]}, "structures": {"about": "Positions in Å of the reacting groups and the atoms that hold them, with the vacuum along +z. The slab is periodic in its plane, so two bonded atoms may be printed a cell apart. The minima and saddles are r²SCAN+rVV10's.", "the path's start": "Si11 7.68 7.80 15.00; Si12 11.82 7.80 15.00; Si23 7.87 5.84 13.69; Si24 11.64 5.85 13.69; Si27 7.87 9.76 13.69; Si28 11.64 9.76 13.69; H145 6.31 7.80 15.58; H146 13.19 7.80 15.59; H161 8.64 7.80 16.14; H162 10.86 7.80 16.14", "the saddle": "Si11 7.63 7.80 14.94; Si12 11.88 7.80 14.93; Si23 7.87 5.83 13.69; Si24 11.64 5.83 13.69; Si27 7.87 9.77 13.69; Si28 11.64 9.77 13.69; H145 6.27 7.80 15.57; H146 13.25 7.80 15.56; H161 9.39 7.74 16.74; H162 10.16 7.74 16.71", "the path's end": "Si11 8.54 7.80 14.88; Si12 10.96 7.80 14.88; Si23 7.92 5.85 13.68; Si24 11.58 5.85 13.68; Si27 7.92 9.75 13.68; Si28 11.58 9.75 13.68; H145 8.01 7.80 16.28; H146 11.49 7.80 16.28; H161 9.46 7.58 19.07; H162 10.20 7.58 19.07"}, "run_times": ["relaxations with the learned potential PET-MAD and D3(BJ) (162 atoms): 18 s on 8 vCPUs (AMD EPYC).", "search for the step's paths with the learned potential PET-MAD and D3(BJ) (162 atoms): 1,955 s on 16 vCPUs (AMD EPYC).", "r²SCAN+rVV10 relaxation in our DFT code, with the learned potential PET-MAD choosing the steps, 2 runs (160 to 162 atoms): 80 to 84 s each on 16 vCPUs (AMD EPYC).", "r²SCAN+rVV10 single point in our DFT code, with a search for lower electronic states, 6 runs (160 to 162 atoms): 107 to 403 s each on 16 vCPUs (AMD EPYC).", "r²SCAN+rVV10 search for saddles and their ends in our DFT code, with the learned potential PET-MAD choosing the steps (162 atoms): 2,553 s on 16 vCPUs (AMD EPYC).", "r²SCAN+rVV10 relaxation of a molecule in our DFT code, with the learned potential PET-MAD choosing the steps (2 atoms): 26 s on 8 vCPUs (AMD EPYC).", "r²SCAN+rVV10 single point of a molecule in our DFT code, with a search for lower electronic states (2 atoms): 24 s on 8 vCPUs (AMD EPYC).", "rev-vdW-DF2 single point of a molecule in our DFT code, with a search for lower electronic states (2 atoms): 16 s on 8 vCPUs (AMD EPYC).", "RPBE single point of a molecule in our DFT code, with a search for lower electronic states (2 atoms): 10 s on 8 vCPUs (AMD EPYC).", "HSE06-D3(BJ) single point of a molecule in our DFT code, with a search for lower electronic states (2 atoms): 14 s on 8 vCPUs (AMD EPYC).", "ωB97M-V single point of a molecule in our DFT code, with a search for lower electronic states (2 atoms): 42 s on 8 vCPUs (AMD EPYC).", "rev-vdW-DF2 single point in our DFT code, with a search for lower electronic states (162 atoms): 101 s on 16 vCPUs (AMD EPYC).", "RPBE single point in our DFT code, with a search for lower electronic states (162 atoms): 96 s on 16 vCPUs (AMD EPYC).", "HSE06-D3(BJ) single point in our DFT code, with a search for lower electronic states (162 atoms): 21 s on one H200.", "ωB97M-V single point in our DFT code, with a search for lower electronic states (162 atoms): 69 s on one H200.", "rev-vdW-DF2 single points on 3 structures in our DFT code, with a search for lower electronic states (162 atoms): 377 s on 16 vCPUs (AMD EPYC).", "RPBE single points on 3 structures in our DFT code, with a search for lower electronic states (162 atoms): 278 s on 16 vCPUs (AMD EPYC).", "HSE06-D3(BJ) single points on 3 structures in our DFT code, with a search for lower electronic states (162 atoms): 78 s on one H200.", "ωB97M-V single points on 3 structures in our DFT code, with a search for lower electronic states (162 atoms): 223 s on one H200.", "r²SCAN+rVV10 force constants by finite differences in our DFT code, 4 runs (160 to 162 atoms): 686 to 3,398 s each on 16 vCPUs (AMD EPYC, Intel Xeon).", "r²SCAN+rVV10 force constants by finite differences in our DFT code (2 atoms): 35 s on 8 vCPUs (AMD EPYC).", "single points of a molecule or a capped cluster in HSE06-D3(BJ), ωB97M-V, r²SCAN+rVV10, in a triple-zeta basis, in our DFT code, 4 runs (2 to 25 atoms): 5 to 44 s each on 8 vCPUs (AMD EPYC).", "CCSD(T) of a molecule or a capped cluster in a triple-zeta basis, with MP2 in a quadruple-zeta one, in our DFT code, 3 runs (23 to 25 atoms): 88 to 357 s each on 32 vCPUs (AMD EPYC, Intel Xeon).", "CCSD(T) of a molecule or a capped cluster in a triple-zeta basis, with MP2 in a quadruple-zeta one, in our DFT code (2 atoms): 6 s on 8 vCPUs (AMD EPYC)."]}